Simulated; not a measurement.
{"formula": "BaBi2Se4", "space_group": "Cmcm", "property": "surface energy and band edges", "of": {"face": "(0 0 1)", "termination": "half a plane of BaSe, with Se at 1.95 Å beneath it as cut"}, "method": {"name": "r²SCAN+rVV10 on a slab", "program": "dft"}, "notes": ["The cut leaves half of one plane on each side, and a face that ends in a whole plane can have very different values.", "The slab is bare and stoichiometric. A learned potential (PET-OMat) chose its cut and starting positions, from which r²SCAN+rVV10 relaxed it, with its middle held.", "The values leave out spin–orbit coupling.", "The remaining notes are on the crystal's structure and ground state.", "The ground state's two gaps alone don't show whether spin–orbit coupling has inverted the bands.", "Without spin–orbit coupling, the gap in r²SCAN+rVV10 of a compound of Pb, Bi or Po can be far wider than the real one, as it is in PbTe and Bi₂Te₃.", "With spin–orbit coupling a gap in r²SCAN+rVV10 is usually too narrow, unless the bands are inverted, so it needn't be nearer the real one than the gap without."], "caution": "Some of these results are doubtful; see the notes after them.", "structure": {"cell": {"a": 4.261, "b": 13.914, "c": 14.407}, "sites": [["Ba", "4c", 0, 0.1114, 0.25], ["Bi", "8f", 0, 0.3655, 0.0689], ["Se", "4a", 0, 0, 0], ["Se", "4c", 0, 0.4427, 0.25], ["Se", "8f", 0, 0.2687, 0.6146]], "relaxed_in": "r²SCAN+rVV10", "starting_structure": "a calculated one from the Alexandria database", "slab": {"atoms": 28, "thickness_A": 14.4, "surface_cell": {"a": 4.26, "b": 13.91, "gamma": 90.0}}}, "values": {"surface_energy_J_per_m2": null, "ionisation_energy_eV": null, "electron_affinity_eV": null}, "ground_state": {"method": "r²SCAN+rVV10", "program": "dft", "energy_above_hull_meV_per_atom": 39, "magnetic_order": "none"}, "notes_on_the_results": {"notes": ["More than 3.5 Å below the face, neighbouring atoms move 0.5 Å against each other as the slab relaxes, so it may no longer be a piece of this crystal. So its figures are unreliable, and none is given as a value.", "The cut breaks 6.7 Ba–Se (3.34 Å) and 3.4 Bi–Se (2.82 Å) bonds per nm², besides 3.4 Ba–Se (3.92 Å) contacts, for the two new faces together.", "The remaining notes are on the crystal's structure and ground state.", "The crystal lies 39 meV per atom above another structure of this formula, one built by analogy with a form of BaBi₂S₄, in space group P-6."], "on_the_method": {"known_error": "None applies, since it gives no value."}}, "run_times": {"this_property": ["The learned potential PET-OMat, first guess at the structure, which DFT may not use (14 atoms): 10 s on 4 vCPUs (AMD EPYC).", "The learned potential PET-OMat, screening and relaxations of candidate slabs, 3 runs (at most 128 atoms): from 77 s (1 face) to 8.6 min (13 faces) on 16 vCPUs, summing to 11 min.", "r²SCAN+rVV10 single point, 8 runs: from 28 s (14 atoms, 96 k-points) to 1.8 min (112 atoms, 6 k-points, cell with vacuum) on 16 vCPUs (AMD EPYC), summing to 7.1 min.", "r²SCAN+rVV10 single point (14 atoms, 16 k-points, cell with vacuum): 22 s on 4 vCPUs (AMD EPYC).", "r²SCAN+rVV10 single point, 5 runs: from 12 s (14 atoms, 84 k-points) to 2.3 min (28 atoms, 21 k-points, cell with vacuum) on 4 vCPUs, summing to 5.5 min.", "r²SCAN+rVV10 relaxation in a fixed cell, 2 runs (cell with vacuum, 5 steps): 76 s (28 atoms, 12 k-points) and 2.1 min (14 atoms, 36 k-points) on 4 vCPUs.", "r²SCAN+rVV10 relaxation in a fixed cell, 5 runs (cell with vacuum): from 43 s (28 atoms, 36 k-points, 5 steps) to 3.2 min (112 atoms, 4 k-points, 9 steps) on 16 vCPUs (AMD EPYC), summing to 9.1 min.", "r²SCAN+rVV10 single point with band energies, 3 runs (cell with vacuum): from 87 s (28 atoms, 28 k-points, bands at 32 k-points) to 4.7 min (112 atoms, 6 k-points, bands at 12 k-points) on 16 vCPUs (AMD EPYC), summing to 8.8 min.", "r²SCAN+rVV10 single point with band energies, 2 runs (14 atoms, bands at 1 k-point): 21 s (40 k-points) and 24 s (54 k-points) on 4 vCPUs (AMD EPYC).", "HSE06 single point with band energies (14 atoms, 40 k-points, bands at 2 k-points): 44 s on 32 vCPUs (Intel Xeon).", "HSE06 single point, 2 runs (cell with vacuum): 49 s (14 atoms, 16 k-points) and 5.2 min (56 atoms, 4 k-points) on 16 vCPUs (AMD EPYC).", "Together these used 12 vCPU-hours.", "These runs were for 4 cuts of its faces together."]}}